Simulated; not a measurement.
{"formula": "Mg2AgZn6", "space_group": "C2/m", "property": "relaxed structure and formation energy", "method": {"name": "r²SCAN", "program": "dft", "known_error": "On alloys and other crystals with few anions or none in our tests, it missed measured formation enthalpies by 0.05 eV per atom and volumes by 1.5% on average. Its competing phases and elements may have used any of our builds. Put on one zero, their energies agreed within 0.13 meV per atom in nine of ten, but about one magnetic run in fifty ended in another state."}, "notes": ["A learned potential took the relaxation's first steps, and DFT finished it. No distortion of lower symmetry was looked for, except any that an order of spins or orbitals brings, so the crystal may be unstable against one.", "The hull is built from a list of measured and predicted phases of these elements, in the same method. Most of those were relaxed by a learned potential and then loosely by DFT, which in a few left the potential's cell as it was.", "In our tests the cohesive energies of 22 transition metals missed by 0.4 eV per atom on average, and a compound carries its elements' errors in proportion.", "The states at the Fermi level are averaged over about 0.1 eV.", "A label such as Zn1 counts that element's sites, in the structure's order.", "The formation energy is relative to hcp Mg, fcc Ag and hcp Zn.", "Our list of phases has no other structure of this formula, so none was compared."], "structure": {"cell": {"a": 8.36, "b": 5.145, "c": 6.912, "beta": 100.87}, "sites": [["Mg", "4i", 0.3257, 0, 0.9148], ["Ag", "2a", 0, 0, 0], ["Zn", "4i", 0.2344, 0, 0.4623], ["Zn", "8j", 0.0478, 0.2551, 0.6917]], "relaxed_in": "r²SCAN", "before_relaxation": {"source": "a calculated one from the Alexandria database", "space_group": "C2/m", "cell": {"a": 8.355, "b": 5.279, "c": 7.063, "beta": 100.7}, "sites": [["Mg", "4i", 0.3245, 0, 0.9174], ["Ag", "2a", 0, 0, 0], ["Zn", "4i", 0.2373, 0, 0.4694], ["Zn", "8j", 0.0458, 0.2563, 0.6927]]}}, "values": {"formation_energy_eV_per_atom": -0.065, "energy_above_hull_meV_per_atom": 63, "cohesive_energy_eV_per_atom": 1.74, "band_gap_eV": 0.0, "states_at_fermi_level_per_eV_per_atom": 0.22, "unenhanced_sommerfeld_coefficient_mJ_per_K2_per_mol_of_atoms": 0.52, "density_g_per_cm3": 6.24, "volume_Å3_per_atom": 16.22, "magnetic_order": "none", "dimensions_of_bonding": 3, "is_polar": false, "nearest_neighbours_Å": {"Zn–Zn": 2.52, "Ag–Zn": 2.6, "Mg–Zn": 2.85}, "neighbours": {"Mg": "7 Zn at 2.85 to 3.08 Å, 3 Ag (1 at 2.89 and 2 at 2.96 Å) and 3 Mg (1 at 2.93 and 2 at 3.19 Å)", "Ag": "4 Zn at 2.60 Å and 6 Mg (2 at 2.89 and 4 at 2.96 Å)", "Zn1": "10 Zn at 2.60 to 3.07 Å and 1 Mg at 3.08 Å", "Zn2": "7 Zn at 2.52 to 3.07 Å, 1 Ag at 2.60 Å and 3 Mg (1 at 2.85, 1 at 2.91 and 1 at 3.00 Å)"}, "lowest_mixture_of_other_formulas": [{"formula": "Mg3AgZn8", "space_group": "P3m1", "share_of_atoms": 0.667, "formation_energy_eV_per_atom": -0.137, "structure_is_from": "Alexandria"}, {"formula": "MgAgZn4", "space_group": "F-43m", "share_of_atoms": 0.333, "formation_energy_eV_per_atom": -0.109, "structure_is_from": "Alexandria"}], "energy_above_that_mixture_meV_per_atom": 63}, "notes_on_the_results": {"notes": ["No lower state came from starting with parallel spins."]}, "run_times": {"relaxation_and_ground_state": ["The learned potential PET-MAD, first guess at the structure, which DFT may not use (9 atoms): 11 s on 4 vCPUs (AMD EPYC).", "r²SCAN single point, 2 runs (9 atoms): 9 s (245 k-points, light settings) and 15 s (75 k-points, spin-polarised) on 4 vCPUs (AMD EPYC).", "r²SCAN single point, 3 runs (9 atoms): from 8 s (245 k-points, spin-polarised, light settings) to 10 s (588 k-points) on 16 vCPUs (AMD EPYC), summing to 27 s.", "r²SCAN relaxation, 2 runs (9 atoms): 16 s (288 k-points, 7 steps) and 19 s (588 k-points, 6 steps) on 16 vCPUs (AMD EPYC).", "r²SCAN single point with band energies (9 atoms, 300 k-points, bands at 444 k-points): 13 s on 16 vCPUs (AMD EPYC).", "Together these used 22 vCPU-minutes."]}}